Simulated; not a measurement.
{"formula": "Tl3IrF6", "space_group": "Immm", "property": "relaxed structure and formation energy", "method": {"name": "r²SCAN", "program": "our DFT code", "known_error": "On oxides and halides in our tests, it missed measured formation enthalpies by 0.07 eV per atom and volumes by 1% on average. Its competing phases and elements may have used any of our builds. Put on one zero, their energies agreed within 0.13 meV per atom in nine of ten, but about one magnetic run in fifty ended in another state."}, "notes": ["A learned potential took the relaxation's first steps, and DFT finished it. No distortion of lower symmetry was looked for, except any that an order of spins or orbitals brings, so the crystal may be unstable against one.", "The values with spin–orbit coupling rest on a further run, with no atom moved. All the others leave it out. In our tests on six compounds, our DFT code and VASP differed by 0.01 eV per atom on average in the coupling's effect on the formation energy.", "The hull is built from a list of measured and predicted phases of these elements, in the same method. Most of those were relaxed by a learned potential and then loosely by DFT, which in a few left the potential's cell as it was.", "In our tests the cohesive energies of 22 transition metals missed by 0.4 eV per atom on average, and a compound carries its elements' errors in proportion.", "Without spin–orbit coupling, which lowers free atoms of Tl, Pb, Bi and Po, the cohesive energy is too high.", "A label such as Tl1 counts that element's sites, in the structure's order.", "The formation energy is relative to hcp Tl, fcc Ir and F₂ molecules.", "Our list of phases has no other structure of this formula, so none was compared.", "In our tests on compounds of Rh, Ir, Pd, Pt or Au with oxygen or a halogen, the gap in r²SCAN was typically 30 to 50% narrower than HSE06's, which may itself be too wide.", "With spin–orbit coupling a gap in r²SCAN is usually too narrow, so it needn't be nearer the real one than the gap without."], "values": {"formation_energy_eV_per_atom": -1.806, "energy_above_hull_meV_per_atom": 39, "cohesive_energy_eV_per_atom": 3.67, "band_gap_eV": 2.08, "gap_is_direct": true, "least_direct_gap_eV": 2.08, "density_g_per_cm3": 7.76, "volume_Å3_per_atom": 19.67, "magnetic_order": "none", "formation_energy_with_spin_orbit_eV_per_atom": -1.759, "band_gap_with_spin_orbit_eV": 1.54, "least_direct_gap_with_spin_orbit_eV": 1.56, "dimensions_of_bonding": 3, "is_polar": false, "nearest_neighbours_Å": {"Ir–F": 2.01, "Tl–F": 2.63}, "neighbours": {"Tl1": "6 F (2 at 2.63 and 4 at 2.66 Å) [TlF₆ octahedron, angles 67 to 113°]", "Tl2": "6 F (4 at 2.78 and 2 at 2.98 Å)", "Ir": "6 F at 2.01 Å [IrF₆ octahedron, angles 82 to 98°]", "F1": "1 Ir at 2.01 Å and 3 Tl (1 at 2.63 and 2 at 2.98 Å)", "F2": "1 Ir at 2.01 Å and 3 Tl (1 at 2.66 and 2 at 2.78 Å)"}, "shortest_distances_of_other_pairs_Å": {"Tl–Ir": 3.57, "Tl–Tl": 3.91}, "lowest_mixture_of_other_formulas": [{"formula": "Tl2IrF6", "space_group": "P-3m1", "share_of_atoms": 0.675, "formation_energy_eV_per_atom": -1.897, "structure_is_from": "OQMD"}, {"formula": "TlF", "space_group": "Pbcm", "share_of_atoms": 0.3, "formation_energy_eV_per_atom": -1.882, "structure_is_from": "the Materials Project"}, {"formula": "Ir", "share_of_atoms": 0.025}], "energy_above_that_mixture_meV_per_atom": 39}, "structure": {"cell": {"a": 5.967, "b": 7.095, "c": 9.29}, "sites": [["Tl", "2a", 0, 0, 0], ["Tl", "4j", 0.5, 0, 0.2895], ["Ir", "2c", 0.5, 0.5, 0], ["F", "4i", 0, 0, 0.2834], ["F", "8n", 0.246, 0.3131, 0]], "relaxed_in": "r²SCAN", "before_relaxation": {"source": "a calculated one, made by putting other elements into a structure from the Materials Project or the Crystallography Open Database and relaxing it with the learned potential PET-OMat", "space_group": "Immm", "cell": {"a": 6.066, "b": 7.219, "c": 9.551}, "sites": [["Tl", "2a", 0, 0, 0], ["Tl", "4j", 0.5, 0, 0.2945], ["Ir", "2c", 0.5, 0.5, 0], ["F", "4i", 0, 0, 0.2861], ["F", "8n", 0.2486, 0.3122, 0]]}}, "notes_on_the_results": {"notes": ["Through its 6 F, Tl1 shares edges with 4 Tl, and corners with 4 Tl (Tl–F–Tl 91°) and 6 Ir. Through its 6 F, Tl2 shares faces with 1 Tl and 2 Ir, edges with 2 Tl, and corners with 4 Tl (Tl–F–Tl 91 to 178°). Through its 6 F, Ir shares faces with 4 Tl, and corners with 6 Tl.", "No moments survive from a start with parallel spins.", "The band gap is direct, at a point near k = (0.69, 0.2, 0). The valence bands are as high at a point near k = (0.28, 0, 1), to within 0.01 eV. Here k is in the reciprocal axes of the conventional cell."]}, "run_times": {"relaxation_and_ground_state": ["Our DFT code, r²SCAN single point, 2 runs (10 atoms): 6 s (45 k-points) and 10 s (48 k-points, spin-polarised) on 4 vCPUs (Intel Xeon).", "Our DFT code, r²SCAN relaxation (10 atoms, 48 k-points, 5 steps): 13 s on 4 vCPUs (Intel Xeon).", "Our DFT code, r²SCAN relaxation (10 atoms, 192 k-points, 2 steps): 4 s on 16 vCPUs (AMD EPYC).", "Our DFT code, r²SCAN single point with band energies, 3 runs (10 atoms, 48 k-points): from 15 s (bands at 72 k-points) to 18 s (bands at 54 k-points) on 4 vCPUs (Intel Xeon), summing to 48 s.", "Our DFT code, r²SCAN+SOC single point with band energies, 2 runs (10 atoms, 45 k-points): 6 s (bands at 10 k-points) and 6 s (with a search for the band edges over many further k-points) on 16 vCPUs (AMD EPYC).", "Together these used 9.4 vCPU-minutes."]}}